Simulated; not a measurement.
{"formula": "Sr2Ca(BO3)2", "space_group": "C2/m", "property": "spin–orbit splittings at the band edges", "method": {"name": "r²SCAN with spin–orbit coupling", "program": "dft", "known_error": "In our tests on 11 semiconductors with no atom heavier than tellurium, r²SCAN's split-off energies were typically 5% under the measured ones (in Carrier and Wei, arXiv:cond-mat/0403409), while its gaps are usually too narrow, and its spin splittings have had only one test against measurement (Sakano et al., arXiv:1205.3005)."}, "notes": ["The bands, and so the gap, were made self-consistent with spin–orbit coupling, with no atom moved.", "The crystal has an inversion, which with time reversal keeps every level twofold, so no band's spins are split.", "Coordinates of k are in the reciprocal axes of the conventional cell.", "The remaining notes are on the crystal's structure and ground state.", "The gap in r²SCAN is typically 20 to 30% too narrow, by our tests."], "values": {"r²SCAN_gap_without_the_coupling_eV": 4.59, "r²SCAN_gap_with_the_coupling_eV": 4.59, "valence_top_at": "near k = (0.06, 0, −0.18)", "conduction_bottom_at": "Γ", "valence_spin_splitting_meV": 0, "valence_spin_splitting_coefficient_α_eV_Å": 0, "conduction_spin_splitting_meV": 0, "conduction_spin_splitting_coefficient_α_eV_Å": 0}, "structure": {"cell": {"a": 9.281, "b": 5.287, "c": 6.437, "beta": 119.08}, "sites": [["Sr", "4i", 0.2048, 0, 0.6831], ["Ca", "2a", 0, 0, 0], ["B", "4i", 0.4513, 0, 0.2524], ["O", "4i", 0.2827, 0, 0.1508], ["O", "8j", 0.0387, 0.2752, 0.2984]], "relaxed_in": "r²SCAN", "starting_structure": "a calculated one, made by putting other elements into a structure from the Materials Project or the Crystallography Open Database and relaxing it with the learned potential PET-OMat"}, "ground_state": {"method": "r²SCAN", "program": "dft", "energy_above_hull_meV_per_atom": 4, "magnetic_order": "none"}, "notes_on_the_results": {"notes": ["Without the coupling, neither edge is a threefold level that lies clear of the other bands, so no split-off energy is given."]}, "run_times": {"this_property": ["r²SCAN+SOC single point with band energies (11 atoms, 72 k-points, with a search for the band edges over many further k-points): 12 s on 16 vCPUs (AMD EPYC)."]}}